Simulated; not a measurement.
{"formula": "MgCd2S3", "space_group": "Cmc2_1", "property": "relaxed structure and formation energy", "method": {"name": "r²SCAN", "program": "dft", "known_error": "On compounds other than oxides and halides in our tests, it missed measured formation enthalpies by 0.06 eV per atom and volumes by 1.6% on average. Its competing phases and elements may have used any of our builds. Put on one zero, their energies agreed within 0.13 meV per atom in nine of ten, but about one magnetic run in fifty ended in another state."}, "notes": ["A learned potential took the relaxation's first steps, and DFT finished it. No distortion of lower symmetry was looked for, except any that an order of spins or orbitals brings, so the crystal may be unstable against one.", "The hull is built from a list of measured and predicted phases of these elements, in the same method. Most of those were relaxed by a learned potential and then loosely by DFT, which in a few left the potential's cell as it was.", "A label such as S1 counts that element's sites, in the structure's order.", "The formation energy is relative to hcp Mg, hcp Cd and orthorhombic S₈.", "Our list of phases has no other structure of this formula, so none was compared.", "The gap in r²SCAN is typically 20 to 30% too narrow, by our tests."], "structure": {"cell": {"a": 12.341, "b": 7.125, "c": 6.669}, "sites": [["Mg", "4a", 0, 0.1645, 0], ["Cd", "8b", 0.1652, 0.3313, 0.4989], ["S", "4a", 0, 0.1559, 0.3675], ["S", "8b", 0.1617, 0.3289, 0.8817]], "relaxed_in": "r²SCAN", "before_relaxation": {"source": "a calculated one from the Alexandria database", "space_group": "Cmc2_1", "cell": {"a": 12.425, "b": 7.172, "c": 6.731}, "sites": [["Mg", "4a", 0, 0.1643, 0], ["Cd", "8b", 0.1651, 0.3314, 0.4988], ["S", "4a", 0, 0.1554, 0.3665], ["S", "8b", 0.1615, 0.3285, 0.8811]]}}, "values": {"formation_energy_eV_per_atom": -1.091, "energy_above_hull_meV_per_atom": 8, "cohesive_energy_eV_per_atom": 3.21, "band_gap_eV": 2.41, "gap_is_direct": true, "least_direct_gap_eV": 2.41, "density_g_per_cm3": 3.91, "volume_Å3_per_atom": 24.43, "magnetic_order": "none", "dimensions_of_bonding": 3, "is_polar": true, "nearest_neighbours_Å": {"Mg–S": 2.44, "Cd–S": 2.54}, "neighbours": {"Mg": "4 S (2 at 2.44 and 2 at 2.45 Å) [MgS₄ tetrahedron]", "Cd": "4 S (2 at 2.54 and 2 at 2.55 Å) [CdS₄ tetrahedron]", "S1": "2 Mg at 2.45 Å and 2 Cd at 2.55 Å", "S2": "1 Mg at 2.44 Å and 3 Cd (2 at 2.54 and 1 at 2.55 Å)"}, "lowest_mixture_of_other_formulas": [{"formula": "CdS", "space_group": "P6_3mc", "share_of_atoms": 0.667, "formation_energy_eV_per_atom": -0.81, "structure_is_from": "the Materials Project"}, {"formula": "MgS", "space_group": "Fm-3m", "share_of_atoms": 0.333, "formation_energy_eV_per_atom": -1.677, "structure_is_from": "the Materials Project"}], "energy_above_that_mixture_meV_per_atom": 8}, "notes_on_the_results": {"notes": ["Through its 4 S, Mg shares corners with 2 Mg (Mg–S–Mg 113°) and 10 Cd. Through its 4 S, Cd shares corners with 5 Mg and 7 Cd (Cd–S–Cd 106 to 109°).", "The relaxed crystal is itself among the listed phases, one from Alexandria.", "No moments survive from a start with parallel spins.", "The band gap is direct, at Γ."]}, "run_times": {"relaxation_and_ground_state": ["The learned potential PET-MAD, first guess at the structure, which DFT may not use (12 atoms): 13 s on 4 vCPUs (Intel Xeon).", "r²SCAN single point, 2 runs (12 atoms): 20 s (36 k-points, spin-polarised) and 65 s (128 k-points) on 4 vCPUs.", "r²SCAN relaxation (12 atoms, 36 k-points, 3 steps): 15 s on 4 vCPUs (Intel Xeon 6975P-C).", "r²SCAN single point with band energies, 2 runs (12 atoms, 36 k-points): 13 s (bands at 4 k-points) and 74 s (bands at 57 k-points) on 4 vCPUs.", "Together these used 13 vCPU-minutes."]}}